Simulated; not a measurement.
{"series": "La in place of the oxide's cation at the interface, for monoclinic HfO₂ between electrodes, by the electrode", "what_changes": "the electrode", "about": "These values are gathered from the members' own records, and the series may have further members that aren't given here. A pair of members is compared in the methods that have both. The methods disagree on it if two put it in opposite orders, each by more than any stated margin, and it's otherwise too close to tell if one is within that margin. Signs are counted likewise. A percentage is null where the mean size is within the margin. Agreement between methods doesn't show that they're right.", "quantities": [{"quantity": "the formation energy at the electrode's Fermi level, with atoms from their elements, in eV", "methods_and_checks": ["Plane-wave PAW DFT, with waves that fade out about a cutoff of 510 eV and end at 561, a shifted 2×2×1 k-mesh and 0.2 eV of Gaussian smearing, extrapolated to none. The meta-GGA r²SCAN relaxed all the atoms, and so did the screened hybrid HSE06 for a defect that was put over 3.5 Å into the oxide. The other values, with the meta-GGA LAK's and the GGA PBEsol's, are single points on r²SCAN's structures. Each functional's last run had a search for lower electronic states, and a free spin unless a note says otherwise. A hybrid gives the oxide the widest gap of these, and is the least suited to the metal. Against 10 measured barriers for electrons, in stacks with stoichiometric interfaces, HSE06 was 1.34 eV off on average (42% of their size), mostly too low. That failed our check, as it did no better between like cases than predicting no change. Against 8 measured barriers for electrons, in stacks with oxidised interfaces, HSE06 was 0.80 eV off on average (25% of their size), mostly too low. That failed our check, as it did no better between like cases than predicting no change. A defect's shift of the barrier had the measured sign in 9 of 9 cases in HSE06, as a median over sites, though 7 of those medians were under 0.1 eV. No formation energy or size of a shift was checked. The members also differ in their sites' own bonding. Each stack has its own density, of 6 to 11 × 10¹³ defects per cm², and no energy is corrected to a lone defect."], "members": [{"member": "Pt(111), on the oxide's (010) face, 2.3 Å from the electrode's outer plane at interface 1, where Hf91 had seven O", "note": "In r²SCAN O87 has left its site, 1.9 Å from the electrode's outer plane at interface 1, for a place 2.6 Å away and 1.8 Å from the electrode's outer plane at interface 1. O81 also moved by over 1.7 Å. So the values are of the defect together with that rearrangement. With a free spin HSE06 makes a false magnet of this electrode (0.34 μB on its average atom), so its values here have no spin. With a free spin LAK makes a false magnet of this electrode (0.29 μB on its average atom), so its values here have no spin.", "HSE06": -0.18, "LAK": 0.53, "r²SCAN": 0.03, "PBEsol": -0.2}, {"member": "TaC(001), on the oxide's (001) face, 2.6 Å from the electrode's outer plane at interface 1, where Hf143 had five O and one C", "note": "In r²SCAN O158 has left its site, 2.2 Å from the electrode's outer plane at interface 1, for a place 2.1 Å away and 4.0 Å from the electrode's outer plane at interface 1, in the monoclinic HfO₂. So the values are of the defect together with that rearrangement. The barrier's shift is this form's, and not the defect's in general. In r²SCAN another form, in which no atom has left its site, is 0.75 eV higher, and at this cell's density shifts it by +0.08 eV instead of +0.37. The electrode has drawn O outwards, so that the oxide's outer layers are rebuilt and have O vacancies of their own. ", "HSE06": -0.16, "LAK": -0.47, "r²SCAN": -0.37, "PBEsol": -0.25}, {"member": "TiN(001) with 3.7 more O per nm², on the oxide's (010) face, 2.8 Å from the electrode's outer plane at interface 1, where Hf131 had six O", "HSE06": 0.26, "LAK": 0.48, "r²SCAN": 0.36, "PBEsol": 0.25}, {"member": "TiN(001) with 7.5 more O per nm², on the oxide's (010) face, 3.0 Å from the electrode's outer plane at interface 1, in the monoclinic HfO₂, where Hf130 had seven O", "note": "In r²SCAN O126 and O124 have moved in a chain, so in effect one O has left its site, 2.1 Å from the electrode's outer plane at interface 1, for a place 2.7 Å away and 0.8 Å from the electrode's outer plane at interface 1. So the values are of the defect together with that rearrangement. In r²SCAN the bonding also changed over 5 Å from the defect (N99–Ti103, N100–Ti103 and O128–Hf132), which is particular to this model, and the bands' shifts include that dipole.", "HSE06": 1.49, "LAK": 2.03, "r²SCAN": 1.79, "PBEsol": 1.59}, {"member": "TiN(001), on the oxide's (010) face, 2.8 Å from the electrode's outer plane at interface 1, where Hf136 had seven O", "note": "The clean oxide has filled states of its own in its gap, 0.6 eV under the Fermi level in r²SCAN. The electrode has drawn O outwards, so that the oxide's outer layers are rebuilt and have O vacancies of their own. ", "HSE06": -0.22, "LAK": 0.11, "r²SCAN": -0.11, "PBEsol": -0.28}, {"member": "TiN(111), on the oxide's (001) face, 2.7 Å from the electrode's outer plane at interface 1, where Hf163 had six O", "note": "In PBEsol the oxide's inner atoms hold a little charge at the Fermi level, in the tails of the electrode's states or in states of their own.", "LAK": 0.21, "r²SCAN": -0.1, "PBEsol": -0.41}, {"member": "Ti₃AlC(001), on the oxide's (001) face, 2.8 Å from the electrode's outer plane at interface 1, where Hf114 had six O", "note": "In PBEsol the oxide's inner atoms hold a little charge at the Fermi level, in the tails of the electrode's states or in states of their own. With a free spin HSE06 makes a false magnet of this electrode (0.12 μB on its average atom), so its values here have no spin. In r²SCAN the spins of far atoms differ from the clean stack's, which adds noise to that energy.", "HSE06": -0.76, "LAK": -0.25, "r²SCAN": -0.57, "PBEsol": -0.88}, {"member": "W(110) with 5.6 more O per nm², on the oxide's (010) face, 2.7 Å from the electrode's outer plane at interface 1, where Hf85 had six O", "note": "The barrier's shift is this form's, and not the defect's in general. In r²SCAN another form, in which no atom has left its site, is 0.08 eV higher, and at this cell's density shifts it by +0.37 eV instead of +0.26.", "HSE06": 0.79, "LAK": 0.96, "r²SCAN": 0.71, "PBEsol": 0.41}, {"member": "W(110), on the oxide's (010) face, 2.6 Å from the electrode's outer plane at interface 1, where Hf85 had five O", "HSE06": -0.04, "LAK": 0.25, "r²SCAN": -0.04, "PBEsol": -0.28}], "agreement": {"margin": 0.05, "all methods": {"on_each_member's_sign": {"agree": 5, "disagree": 4}, "on_each_pair's_order": {"agree": 25, "disagree": 5, "too_close_to_tell": 6}}, "r²SCAN against LAK": {"on_each_member's_sign": {"agree": 5, "disagree": 2, "too_close_to_tell": 2}, "on_each_pair's_order": {"agree": 32, "disagree": 1, "too_close_to_tell": 3}, "mean_difference": -0.239, "mean_absolute_difference_as_percent_of_the_mean_size": 44.4, "mean_absolute_difference_in_changes_between_members_as_percent_of_their_mean_size": 21.9}, "PBEsol against LAK": {"on_each_member's_sign": {"agree": 5, "disagree": 4}, "on_each_pair's_order": {"agree": 27, "disagree": 3, "too_close_to_tell": 6}, "mean_difference": -0.433, "mean_absolute_difference_as_percent_of_the_mean_size": 82.0, "mean_absolute_difference_in_changes_between_members_as_percent_of_their_mean_size": 37.8}, "HSE06 against LAK": {"on_each_member's_sign": {"agree": 5, "disagree": 2, "too_close_to_tell": 1}, "on_each_pair's_order": {"agree": 22, "disagree": 3, "too_close_to_tell": 3}, "mean_difference": -0.307, "mean_absolute_difference_as_percent_of_the_mean_size": 60.6, "mean_absolute_difference_in_changes_between_members_as_percent_of_their_mean_size": 39.5}}}, {"quantity": "the shift of the electron barrier at the nearer interface, scaled in proportion to 10¹⁴ defects per cm², in eV", "methods_and_checks": ["Plane-wave PAW DFT, with waves that fade out about a cutoff of 510 eV and end at 561, a shifted 2×2×1 k-mesh and 0.2 eV of Gaussian smearing, extrapolated to none. The meta-GGA r²SCAN relaxed all the atoms, and so did the screened hybrid HSE06 for a defect that was put over 3.5 Å into the oxide. The other values, with the meta-GGA LAK's and the GGA PBEsol's, are single points on r²SCAN's structures. Each functional's last run had a search for lower electronic states, and a free spin unless a note says otherwise. A hybrid gives the oxide the widest gap of these, and is the least suited to the metal. Against 10 measured barriers for electrons, in stacks with stoichiometric interfaces, HSE06 was 1.34 eV off on average (42% of their size), mostly too low. That failed our check, as it did no better between like cases than predicting no change. Against 8 measured barriers for electrons, in stacks with oxidised interfaces, HSE06 was 0.80 eV off on average (25% of their size), mostly too low. That failed our check, as it did no better between like cases than predicting no change. A defect's shift of the barrier had the measured sign in 9 of 9 cases in HSE06, as a median over sites, though 7 of those medians were under 0.1 eV. No formation energy or size of a shift was checked. The members also differ in their sites' own bonding. Each stack has its own density, of 6 to 11 × 10¹³ defects per cm², and no energy is corrected to a lone defect."], "members": [{"member": "Pt(111), on the oxide's (010) face, 2.3 Å from the electrode's outer plane at interface 1, where Hf91 had seven O", "note": "In r²SCAN O87 has left its site, 1.9 Å from the electrode's outer plane at interface 1, for a place 2.6 Å away and 1.8 Å from the electrode's outer plane at interface 1. O81 also moved by over 1.7 Å. So the values are of the defect together with that rearrangement. With a free spin HSE06 makes a false magnet of this electrode (0.34 μB on its average atom), so its values here have no spin. With a free spin LAK makes a false magnet of this electrode (0.29 μB on its average atom), so its values here have no spin.", "HSE06": 0.0, "LAK": -0.02, "r²SCAN": 0.0, "PBEsol": 0.02}, {"member": "TaC(001), on the oxide's (001) face, 2.6 Å from the electrode's outer plane at interface 1, where Hf143 had five O and one C", "note": "In r²SCAN O158 has left its site, 2.2 Å from the electrode's outer plane at interface 1, for a place 2.1 Å away and 4.0 Å from the electrode's outer plane at interface 1, in the monoclinic HfO₂. So the values are of the defect together with that rearrangement. The barrier's shift is this form's, and not the defect's in general. In r²SCAN another form, in which no atom has left its site, is 0.75 eV higher, and at this cell's density shifts it by +0.08 eV instead of +0.37. The electrode has drawn O outwards, so that the oxide's outer layers are rebuilt and have O vacancies of their own. ", "HSE06": 0.54, "LAK": 0.52, "r²SCAN": 0.49, "PBEsol": 0.44}, {"member": "TiN(001) with 3.7 more O per nm², on the oxide's (010) face, 2.8 Å from the electrode's outer plane at interface 1, where Hf131 had six O", "HSE06": 0.34, "LAK": 0.29, "r²SCAN": 0.28, "PBEsol": 0.25}, {"member": "TiN(001) with 7.5 more O per nm², on the oxide's (010) face, 3.0 Å from the electrode's outer plane at interface 1, in the monoclinic HfO₂, where Hf130 had seven O", "note": "In r²SCAN O126 and O124 have moved in a chain, so in effect one O has left its site, 2.1 Å from the electrode's outer plane at interface 1, for a place 2.7 Å away and 0.8 Å from the electrode's outer plane at interface 1. So the values are of the defect together with that rearrangement. In r²SCAN the bonding also changed over 5 Å from the defect (N99–Ti103, N100–Ti103 and O128–Hf132), which is particular to this model, and the bands' shifts include that dipole.", "HSE06": 0.28, "LAK": 0.29, "r²SCAN": 0.28, "PBEsol": 0.26}, {"member": "TiN(001), on the oxide's (010) face, 2.8 Å from the electrode's outer plane at interface 1, where Hf136 had seven O", "note": "The clean oxide has filled states of its own in its gap, 0.6 eV under the Fermi level in r²SCAN. The electrode has drawn O outwards, so that the oxide's outer layers are rebuilt and have O vacancies of their own. ", "HSE06": 0.3, "LAK": 0.27, "r²SCAN": 0.26, "PBEsol": 0.22}, {"member": "TiN(111), on the oxide's (001) face, 2.7 Å from the electrode's outer plane at interface 1, where Hf163 had six O", "note": "In PBEsol the oxide's inner atoms hold a little charge at the Fermi level, in the tails of the electrode's states or in states of their own.", "LAK": 0.35, "r²SCAN": 0.33, "PBEsol": 0.3}, {"member": "Ti₃AlC(001), on the oxide's (001) face, 2.8 Å from the electrode's outer plane at interface 1, where Hf114 had six O", "note": "In PBEsol the oxide's inner atoms hold a little charge at the Fermi level, in the tails of the electrode's states or in states of their own. With a free spin HSE06 makes a false magnet of this electrode (0.12 μB on its average atom), so its values here have no spin. In r²SCAN the spins of far atoms differ from the clean stack's, which adds noise to that energy.", "HSE06": 0.16, "LAK": 0.2, "r²SCAN": 0.19, "PBEsol": 0.16}, {"member": "W(110) with 5.6 more O per nm², on the oxide's (010) face, 2.7 Å from the electrode's outer plane at interface 1, where Hf85 had six O", "note": "The barrier's shift is this form's, and not the defect's in general. In r²SCAN another form, in which no atom has left its site, is 0.08 eV higher, and at this cell's density shifts it by +0.37 eV instead of +0.26.", "HSE06": 0.32, "LAK": 0.29, "r²SCAN": 0.28, "PBEsol": 0.26}, {"member": "W(110), on the oxide's (010) face, 2.6 Å from the electrode's outer plane at interface 1, where Hf85 had five O", "HSE06": 0.07, "LAK": 0.06, "r²SCAN": 0.07, "PBEsol": 0.07}], "agreement": {"margin": 0.02, "all methods": {"on_each_member's_sign": {"agree": 8, "disagree": 0, "too_close_to_tell": 1}, "on_each_pair's_order": {"agree": 30, "disagree": 0, "too_close_to_tell": 6}}, "r²SCAN against LAK": {"on_each_member's_sign": {"agree": 8, "disagree": 0, "too_close_to_tell": 1}, "on_each_pair's_order": {"agree": 30, "disagree": 0, "too_close_to_tell": 6}, "mean_difference": -0.00778, "mean_absolute_difference_as_percent_of_the_mean_size": 5.7, "mean_absolute_difference_in_changes_between_members_as_percent_of_their_mean_size": 9.0}, "PBEsol against LAK": {"on_each_member's_sign": {"agree": 8, "disagree": 0, "too_close_to_tell": 1}, "on_each_pair's_order": {"agree": 30, "disagree": 0, "too_close_to_tell": 6}, "mean_difference": -0.03, "mean_absolute_difference_as_percent_of_the_mean_size": 16.2, "mean_absolute_difference_in_changes_between_members_as_percent_of_their_mean_size": 22.0}, "HSE06 against LAK": {"on_each_member's_sign": {"agree": 7, "disagree": 0, "too_close_to_tell": 1}, "on_each_pair's_order": {"agree": 22, "disagree": 0, "too_close_to_tell": 6}, "mean_difference": 0.0138, "mean_absolute_difference_as_percent_of_the_mean_size": 10.8, "mean_absolute_difference_in_changes_between_members_as_percent_of_their_mean_size": 17.0}}}]}